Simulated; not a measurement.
{"formula": "La5NbN6", "space_group": "C2/m", "property": "Bader charges", "method": {"name": "r²SCAN, with Bader's analysis of the density", "program": "our DFT code", "known_error": "In our tests on over 100 crystals, our DFT code's and VASP's mean charges of an element differed by 0.01 e in the median, and by about 0.3 e at most, in perchlorates, where our DFT code's match a calculation with all the electrons."}, "notes": ["Sites are numbered by element in the order of the structure's list, and are given only where an element's atoms differ by 0.05 e or more.", "A Bader charge is not an oxidation state: in a salt it's usually smaller, and in an alloy it also counts how the atoms share the space.", "Our own script averages the atoms' charges, and gives any maximum of the density on a bond between two like atoms of a non-metal or metalloid to those atoms.", "Electrons between the atoms, as in an electride, count as an atom's unless the density has a maximum there."], "structure": {"cell": {"a": 6.252, "b": 10.851, "c": 6.2, "beta": 109.25}, "sites": [["La", "2a", 0, 0, 0], ["La", "4g", 0, 0.3373, 0], ["La", "4h", 0, 0.1675, 0.5], ["Nb", "2d", 0, 0.5, 0.5], ["N", "4i", 0.2841, 0, 0.7303], ["N", "8j", 0.2169, 0.357, 0.7184]], "relaxed_in": "r²SCAN", "starting_structure": "a calculated one from the Alexandria database"}, "values": {"mean_charges_e": {"La": 1.65, "Nb": 2.26, "N": -1.75}, "charges_of_unlike_sites_e": {"La1": 1.62, "La2": 1.62, "La3": 1.7}, "mean_basin_volumes_Å3": {"La": 19.8, "Nb": 11.3, "N": 14.7}}, "ground_state": {"method": "r²SCAN", "program": "our DFT code", "energy_above_hull_meV_per_atom": 53, "magnetic_order": "none"}, "run_times": {"this_property": ["Our DFT code, r²SCAN single point with Bader charges (12 atoms, 8×8×8 k-mesh): 16 s on 16 vCPUs (AMD EPYC)."]}}